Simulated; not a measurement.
{"subject": "ZnO with H on 2.08% of the O sites (8.8×10²⁰ cm⁻³)", "series": ["Dopants on 2.08% of the O sites of ZnO (8.8×10²⁰ cm⁻³)", "H on O in ZnO"], "host": {"name": "ZnO", "space_group": "P6_3mc", "conventional_vectors_ang": {"a": [3.235, 0.0, 0.0], "b": [-1.618, 2.802, 0.0], "c": [0.0, 0.0, 5.212]}, "about": "Its lattice was relaxed beforehand in our DFT code, with r²SCAN.", "conduction_edge_at": "Γ", "valence_edge_at": "Γ"}, "cell": {"about": "One neutral dopant in a periodic cell with the undoped lattice, so the dopants form an ordered array, all of them substitutional, with no pairs, clusters or compensating defects. It doesn't show whether so much can be dissolved, or how much of it would be active in a real sample. In particular, one neutral dopant can't form a negative DX centre by taking another's electron.", "formula": "Zn48O47H", "nearest_dopants_apart_ang": 10.4, "vectors_ang": [[0.0, 0.0, -10.423], [-9.706, -5.604, 0.0], [-9.706, 5.604, 0.0]]}, "structure": {"method": "r²SCAN in VASP 6.6.1 (our patched build), on a k-mesh of 3×3×3, through Γ, with our own optimiser. PBEsol first relaxed 6 starts with no symmetry in a cell of 72 atoms: the dopant on its site, with its neighbours moved out or in, with a bond broken in either of two ways, and shaken. r²SCAN then relaxed the lowest few there, each with the symmetry that it nearly had, and the best once more with no symmetry and a bond stretched. The lowest, and up to three others that might be lower at this concentration, were then relaxed in this cell. A form with less symmetry is taken only if it's lower by about 0.03 eV. In r²SCAN, a dopant whose valence differs from the replaced atom's began with a moment, and unless one is given lost it, or was lower without it. A hybrid's own relaxation, which wasn't run, might trap a carrier that this leaves free.", "site": "O site, beside 4 Zn", "point_group": "3m", "keeps_the_site's_symmetry": true, "dopant's_move_ang": 0.01, "bonds_ang": ["Zn 2.020", "Zn 2.020", "Zn 2.020", "Zn 2.020"], "the_replaced_atom's_bonds_ang": ["Zn 1.971", "Zn 1.971", "Zn 1.971", "Zn 1.978"], "atoms_near_the_dopant_ang": ["H 0.000 0.000 0.000", "Zn -1.660 -0.958 0.636", "Zn 0.000 1.917 0.636", "Zn 1.660 -0.958 0.636", "Zn 0.000 0.000 -2.020", "O -1.594 -0.920 2.575", "O 0.000 1.841 2.575", "O 1.594 -0.920 2.575", "O -1.605 -0.926 -2.568", "O 0.000 1.853 -2.568", "O 1.604 -0.926 -2.568", "O -3.202 0.010 -0.016", "O 1.593 -2.778 -0.016", "O -1.593 -2.778 -0.016", "O 1.609 2.768 -0.016", "O -1.609 2.768 -0.016", "O 3.202 0.010 -0.016", "Zn 0.000 0.000 3.284", "Zn 0.000 -3.762 0.625", "Zn 3.258 1.881 0.625", "Zn -3.258 1.881 0.625", "Zn -3.252 0.011 -2.002", "Zn 1.616 -2.822 -2.002", "Zn -1.616 -2.822 -2.002", "Zn 1.636 2.811 -2.002", "Zn -1.636 2.811 -2.002", "Zn 3.252 0.011 -2.002"], "other_forms": [{"energy_over_it_eV": 0.0, "site": "O site, beside 4 Zn", "point_group": "m", "keeps_the_site's_symmetry": false, "dopant's_move_ang": 0.1, "bonds_ang": ["Zn 1.942", "Zn 1.942", "Zn 1.982", "Zn 2.252"]}], "notes": ["Another site or form lies close, and the other methods might prefer it."]}, "lattice_strain": {"method": "r²SCAN in VASP 6.6.1 (our patched build): the doped cell's stress, less the undoped cell's and corrected for the plane waves' cutoff and the forces left on its atoms, over the host's stiffness. This is the strain that would free the cell, to first order, averaged over the dopant's orientations. It includes the free carriers' own effect. The bands below are at the undoped lattice, and the gap's further change is the undoped host's under this strain, in r²SCAN.", "known_error": "Against measured lattices, for 17 dopants in Si, Ge, diamond, GaAs, GaSb and two oxides, the median error in the strain over the dopants' density was 0.25 Å³, or 9%, with every sign right, which passed our check. In those oxides, Nb's in SrTiO₃ was 1% too large, and Sn's in In₂O₃ 37% too small. It has no layered host.", "mean_linear_strain_percent": 0.061, "by_axis_percent": {"across c": 0.013, "along c": 0.157}, "linear_strain_over_the_dopants'_density_ang3": 0.69, "gap's_further_change_eV": -0.004}, "bands": {"method": "Each method is a self-consistent run in VASP 6.6.1 (our patched build) on the structure above, with a Gaussian smearing of 0.08 eV and no spin–orbit coupling. Our own script unfolds its orbitals by projecting them on the host's Bloch states. A doped cell's band edge is where most of the weight of the host's edge state has gone, so the dopant's own states may lie in the gap beyond it. Where the dopant splits degenerate states, an edge or valley is the mean of those that fold onto one k-point of the cell. Changes are from the same cell with no dopant, and an edge's own shift is against the mean potential at the cores of the host's atoms beyond the dopant's neighbours. A share on an atom is that of the weight within all the atoms' spheres. Carriers count as free where over half of their orbital (or 35%, if that gives a whole number of them) lies on the host's few states nearest the edge, or nearly all on its nearest dozen, and the edge itself holds some. Two filled orbitals that share one such state evenly count as one. The plane waves reach 430 eV, with the PAW files H_GW, O_GW and Zn_GW. The undoped host's Fermi surface for that many carriers comes from fine k-meshes of its primitive cell, in the same method, at 0 K, and gives the rigid bands' values. The unfolded band's shift and slope at one pair of k-points then give the values with the dopant, and those with the same carriers in a uniform background in its place. Those points lie away from the array's Bragg planes, on HSE06's surface for the nearest of 0.5, 1, 2 or 3 carriers in the cell. An ordered array also slows an orbital just by mixing in the host's states that it folds nearby, as a random alloy wouldn't. So the slope is divided by that which the same mixture of up to 14 of the nearest would have in the rigid bands. The Fermi level and the edges keep the array's repulsion between those states, except among nearly level ones, whose mean is taken. The optical mass is ne²/ε₀ωp², with ωp unscreened, so a measured plasma edge lies lower by about √ε∞. It has no enhancement by phonons. None of these functionals has the carriers' dynamical screening, which narrows a real doped crystal's gap, and only the hybrid has part of their exchange. The absorption edge is the lowest vertical transition that the carriers don't block, whether or not it's allowed, with no excitons or band tails. The band that holds no carriers is taken to shift as its edge does. The array folds host states near the conduction edge onto each other, and the dopant's self-consistent potential mixes them. The scattering potential is the root-mean-square matrix element between those that first become nearly level, about 1.05 eV from the edge and 0.60 Å⁻¹ apart, times the cell's volume. Where a second band is nearly level at the same wavevector, the mean includes the element with it too, which may be zero by symmetry. In the Born approximation the rate of scattering between them goes as its square. It isn't a mobility, and says nothing of scattering between other states. It's left out where the dopant mixes them strongly with further levels.", "known_error": "The masses missed our check against measured plasma energies: for 10 pairs of host and dopant, HSE06's median error was 32%, and the meta-GGAs' 19 to 34%. In HSE06, Mo in In₂O₃ got no mass, and counts as a miss. P in Ge was within 1%, Sn in In₂O₃ about 10% too light, C in GaAs 45% too heavy, and Nb in SrTiO₃ 65% too light. Two labs' masses for Al in ZnO themselves differ by a factor of 1.8. The rise of the absorption edge, or of the Fermi level over the valence edge, missed our check: for 10 donors in oxides and GaN, HSE06's was always above the measured one, by a median of 0.24 eV, or 82%, and the meta-GGAs' by 0.23 to 0.29 eV. It had the right order in 39 of the 41 pairs of one lab's samples that differ by over 0.05 eV. The gap's narrowing by carriers missed our check: for Si in β-Ga₂O₃ and Zn in GaAs, HSE06 gave only about 12% of that inferred from measurements, and the meta-GGAs about 5%. In our tests on F in ZnO and Al in Si, a cutoff of 620 eV with finer grids moved the meta-GGAs' change of gap, Fermi level and mass by at most 1%. For Al in 54 atoms of Si, a finer k-mesh moved HSE06's by 3%, 1% and under 1%. The array's shape matters. For 147 dopants in two shapes of cell, scaled to one concentration, r²SCAN's change of gap differed by a median of 0.012 eV (28% of it), and for one in ten by over 0.04 eV, or more than its own size. Between two shapes of cell, for 120 donors and acceptors in r²SCAN, the dopant's effect on the Fermi level differed by a median of 0.006 eV (2% of its depth), and for one in ten by over 0.04 eV (9%). Its effect on the mass differed by under 4% of the mass for nine in ten.", "HSE06, a screened hybrid": {"k_mesh": "2×2×2, shifted off Γ", "spin": "It was run without spin.", "outcome": "Each dopant gives 1 free electron to the host's conduction band, or 8.8×10²⁰ cm⁻³.", "undoped_gap_eV": 2.513, "gap_change_eV": 0.081, "conduction_edge": {"shift_eV": 0.042, "weight_kept_percent": 97, "on_the_dopant_percent": 1.7}, "valence_edge": {"shift_eV": -0.04, "weight_kept_percent": 92, "on_the_dopant_percent": 0.0}, "free_electrons": {"with_the_dopant": {"fermi_level_above_the_conduction_edge_eV": 0.885, "fermi_level_above_the_valence_edge_eV": 3.48, "absorption_edge's_rise_eV": 1.083, "optical_mass_in_electron_masses": 0.454, "unscreened_plasma_energy_eV": 1.64}, "undoped_in_a_uniform_background": {"gap_change_eV": -0.105, "fermi_level_above_the_conduction_edge_eV": 1.038, "absorption_edge's_rise_eV": 1.049, "optical_mass_in_electron_masses": 0.411, "unscreened_plasma_energy_eV": 1.72}, "undoped_with_rigid_bands": {"fermi_level_above_the_conduction_edge_eV": 1.011, "absorption_edge's_rise_eV": 1.127, "optical_mass_in_electron_masses": 0.419, "optical_mass_by_axis": {"across c": 0.425, "along c": 0.408}, "unscreened_plasma_energy_eV": 1.7, "states_at_the_fermi_level_per_eV_cm3": 1.7e+21}}, "band_at_the_fermi_surface": {"slope_over_the_undoped_band's": 0.92, "with_only_the_seven_nearest_put_down_to_the_array": 0.92, "with_the_array's_own_slowing": 0.88, "weight_kept_percent": 91, "on_the_dopant_percent": 0.6, "mostly_in_its_shell": "s", "on_the_replaced_atom_when_undoped_percent": 1.1}, "scattering_potential_for_electrons_eV_ang3": 170.0}, "r²SCAN, a meta-GGA": {"k_mesh": "3×3×3, through Γ", "spin": "It was run without spin.", "outcome": "Each dopant gives 1 free electron to the host's conduction band, or 8.8×10²⁰ cm⁻³.", "undoped_gap_eV": 1.232, "gap_change_eV": 0.172, "conduction_edge": {"shift_eV": 0.136, "weight_kept_percent": 96, "on_the_dopant_percent": 2.1}, "valence_edge": {"shift_eV": -0.035, "weight_kept_percent": 91, "on_the_dopant_percent": 0.0}, "free_electrons": {"with_the_dopant": {"fermi_level_above_the_conduction_edge_eV": 0.9, "fermi_level_above_the_valence_edge_eV": 2.304, "absorption_edge's_rise_eV": 1.183, "optical_mass_in_electron_masses": 0.478, "unscreened_plasma_energy_eV": 1.59}, "undoped_in_a_uniform_background": {"gap_change_eV": -0.018, "fermi_level_above_the_conduction_edge_eV": 1.064, "absorption_edge's_rise_eV": 1.157, "optical_mass_in_electron_masses": 0.436, "unscreened_plasma_energy_eV": 1.67}, "undoped_with_rigid_bands": {"fermi_level_above_the_conduction_edge_eV": 1.06, "absorption_edge's_rise_eV": 1.171, "optical_mass_in_electron_masses": 0.437, "optical_mass_by_axis": {"across c": 0.443, "along c": 0.424}, "unscreened_plasma_energy_eV": 1.67, "states_at_the_fermi_level_per_eV_cm3": 1.7e+21}, "rigid_bands'_change_with_spin_orbit_coupling": {"fermi_level's_depth_eV": 0.0, "optical_mass_percent": 0}}, "band_at_the_fermi_surface": {"slope_over_the_undoped_band's": 0.91, "with_only_the_seven_nearest_put_down_to_the_array": 0.91, "with_the_array's_own_slowing": 0.87, "weight_kept_percent": 91, "on_the_dopant_percent": 0.6, "mostly_in_its_shell": "s", "on_the_replaced_atom_when_undoped_percent": 1.2}, "scattering_potential_for_electrons_eV_ang3": 160.0}, "TASK, a meta-GGA made for band gaps": {"k_mesh": "3×3×3, through Γ", "spin": "It was run without spin.", "outcome": "Each dopant gives 1 free electron to the host's conduction band, or 8.8×10²⁰ cm⁻³.", "undoped_gap_eV": 2.066, "gap_change_eV": 0.122, "conduction_edge": {"shift_eV": 0.089, "weight_kept_percent": 97, "on_the_dopant_percent": 1.7}, "valence_edge": {"shift_eV": -0.033, "weight_kept_percent": 91, "on_the_dopant_percent": 0.0}, "free_electrons": {"with_the_dopant": {"fermi_level_above_the_conduction_edge_eV": 0.84, "fermi_level_above_the_valence_edge_eV": 3.028, "absorption_edge's_rise_eV": 1.076, "optical_mass_in_electron_masses": 0.479, "unscreened_plasma_energy_eV": 1.59}, "undoped_in_a_uniform_background": {"gap_change_eV": -0.045, "fermi_level_above_the_conduction_edge_eV": 0.987, "absorption_edge's_rise_eV": 1.056, "optical_mass_in_electron_masses": 0.431, "unscreened_plasma_energy_eV": 1.68}, "undoped_with_rigid_bands": {"fermi_level_above_the_conduction_edge_eV": 0.979, "absorption_edge's_rise_eV": 1.094, "optical_mass_in_electron_masses": 0.432, "optical_mass_by_axis": {"across c": 0.439, "along c": 0.419}, "unscreened_plasma_energy_eV": 1.68, "states_at_the_fermi_level_per_eV_cm3": 1.7e+21}}, "band_at_the_fermi_surface": {"slope_over_the_undoped_band's": 0.9, "with_only_the_seven_nearest_put_down_to_the_array": 0.9, "with_the_array's_own_slowing": 0.86, "weight_kept_percent": 90, "on_the_dopant_percent": 0.6, "mostly_in_its_shell": "s", "on_the_replaced_atom_when_undoped_percent": 1.1}, "scattering_potential_for_electrons_eV_ang3": 160.0}, "LAK, a meta-GGA made for gaps and bonding": {"k_mesh": "3×3×3, through Γ", "spin": "It was run without spin.", "outcome": "Each dopant gives 1 free electron to the host's conduction band, or 8.8×10²⁰ cm⁻³.", "undoped_gap_eV": 1.462, "gap_change_eV": 0.168, "conduction_edge": {"shift_eV": 0.134, "weight_kept_percent": 96, "on_the_dopant_percent": 1.9}, "valence_edge": {"shift_eV": -0.035, "weight_kept_percent": 91, "on_the_dopant_percent": 0.0}, "free_electrons": {"with_the_dopant": {"fermi_level_above_the_conduction_edge_eV": 0.874, "fermi_level_above_the_valence_edge_eV": 2.505, "absorption_edge's_rise_eV": 1.154, "optical_mass_in_electron_masses": 0.481, "unscreened_plasma_energy_eV": 1.59}, "undoped_in_a_uniform_background": {"gap_change_eV": -0.006, "fermi_level_above_the_conduction_edge_eV": 1.026, "absorption_edge's_rise_eV": 1.131, "optical_mass_in_electron_masses": 0.437, "unscreened_plasma_energy_eV": 1.67}, "undoped_with_rigid_bands": {"fermi_level_above_the_conduction_edge_eV": 1.024, "absorption_edge's_rise_eV": 1.136, "optical_mass_in_electron_masses": 0.438, "optical_mass_by_axis": {"across c": 0.443, "along c": 0.427}, "unscreened_plasma_energy_eV": 1.67, "states_at_the_fermi_level_per_eV_cm3": 1.7e+21}}, "band_at_the_fermi_surface": {"slope_over_the_undoped_band's": 0.91, "with_only_the_seven_nearest_put_down_to_the_array": 0.91, "with_the_array's_own_slowing": 0.87, "weight_kept_percent": 91, "on_the_dopant_percent": 0.6, "mostly_in_its_shell": "s", "on_the_replaced_atom_when_undoped_percent": 1.1}, "scattering_potential_for_electrons_eV_ang3": 150.0}, "agreement": "The methods agree on the number of free carriers. At the undoped lattice the gap widens in HSE06, r²SCAN, TASK and LAK. Against the rigid bands', the optical mass rises in HSE06, r²SCAN, TASK and LAK."}, "run_times": ["PBEsol relaxation of a doped cell in VASP, 6 runs (72 atoms): 440 to 917 s each on 8 vCPUs (AMD EPYC, Intel Xeon).", "r²SCAN relaxation of a doped cell in VASP, 6 runs (72 to 96 atoms): 1,874 to 3,798 s each on 32 vCPUs (AMD EPYC, Intel Xeon).", "r²SCAN bands of the doped cell in VASP (96 atoms): 1,010 s on 32 vCPUs (AMD EPYC).", "r²SCAN bands of the undoped cell in VASP (96 atoms): 664 s on 32 vCPUs (AMD EPYC).", "r²SCAN bands of the undoped cell with carriers in a uniform background in VASP (96 atoms): 846 s on 32 vCPUs (AMD EPYC).", "TASK bands of the doped cell in VASP (96 atoms): 2,381 s on 32 vCPUs (Intel Xeon).", "TASK bands of the undoped cell in VASP (96 atoms): 1,267 s on 32 vCPUs (AMD EPYC).", "TASK bands of the undoped cell with carriers in a uniform background in VASP (96 atoms): 1,005 s on 32 vCPUs (AMD EPYC).", "LAK bands of the doped cell in VASP (96 atoms): 609 s on 32 vCPUs (AMD EPYC).", "LAK bands of the undoped cell in VASP (96 atoms): 598 s on 32 vCPUs (AMD EPYC).", "LAK bands of the undoped cell with carriers in a uniform background in VASP (96 atoms): 1,056 s on 32 vCPUs (AMD EPYC).", "HSE06 bands of the doped cell in VASP (96 atoms): 8,541 s on 32 vCPUs (AMD EPYC).", "HSE06 bands of the undoped cell in VASP (96 atoms): 7,174 s on 32 vCPUs (AMD EPYC).", "HSE06 bands of the undoped cell with carriers in a uniform background in VASP (96 atoms): 9,400 s on 32 vCPUs (AMD EPYC).", "r²SCAN stress of the doped cell in VASP (96 atoms): 1,708 s on 32 vCPUs (AMD EPYC).", "r²SCAN stress of the undoped cell in VASP (96 atoms): 1,824 s on 32 vCPUs (AMD EPYC)."]}